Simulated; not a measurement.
{"formula": "Ca3CuIn3Sn2", "space_group": "P-62m", "property": "electric field gradients and quadrupole couplings", "method": {"name": "r²SCAN", "program": "dft", "known_error": "In our tests on 74 crystals, 83 quadrupole couplings of various elements lay typically 10% from the measured ones, and within 25% four times in five, though small ones can be far off."}, "notes": ["The gradients are for atoms at rest. Vzz is the tensor's principal value of largest size. A coupling is the size of eQVzz/h, for the isotope's tabulated quadrupole moment Q (Stone, IAEA, INDC(NDS)-0833, 2021).", "Spin–orbit coupling is left out, which can move the gradients at and beside In and Sn. In our tests it moved some heavy elements' by next to nothing, and Bi's in Bi₂Se₃ by over half."], "caution": "Some of these results are doubtful; see the notes after them.", "structure": {"cell": {"a": 7.631, "c": 4.521}, "sites": [["Ca", "3f", 0.4046, 0, 0], ["Cu", "1a", 0, 0, 0], ["In", "3g", 0.7667, 0, 0.5], ["Sn", "2d", "1/3", "2/3", 0.5]], "relaxed_in": "r²SCAN", "starting_structure": "a guess, made by putting other elements into a known structure and scaling its cell"}, "values": {"sites": {"Ca": {"Vzz_1e21_V_per_m2": -0.97, "asymmetry": 0.47, "isotope": "43Ca", "quadrupole_coupling_size_MHz": 0.959, "highest_NQR_line_MHz": 0.201}, "Cu": {"Vzz_1e21_V_per_m2": 0.52, "asymmetry": 0.0, "Vzz_axis": "along c", "isotope": "63Cu", "quadrupole_coupling_size_MHz": 2.79, "highest_NQR_line_MHz": 1.39}, "In": {"Vzz_1e21_V_per_m2": -7.27, "asymmetry": 0.12, "isotope": "115In", "quadrupole_coupling_size_MHz": 136, "highest_NQR_line_MHz": 22.6}, "Sn": {"Vzz_1e21_V_per_m2": -22.6, "asymmetry": 0.0}}}, "ground_state": {"method": "r²SCAN", "program": "dft", "energy_above_hull_meV_per_atom": 24, "magnetic_order": "none"}, "notes_on_the_results": {"notes": ["At Cu, a coarser mesh of k-points changes the gradient by 11%.", "By Löwdin's projections, Cu's d orbitals hold 9.73 electrons, and dxy + dx²−y² − (dxz + dyz)/2 − dz² is +0.04, with z along the axis of Vzz. These counts move charge from anions to cations, so they compare only between sites with like neighbours, and to about 0.03 electron. A positive imbalance makes Vzz more positive, but uneven p orbitals, which aren't counted, often outweigh it.", "At Ca, In and Sn, a coarser mesh of k-points may change the gradient by up to a quarter, or by 0.04 × 10²¹ V/m² where it is small."]}, "run_times": {"this_property": ["r²SCAN single point with electric field gradients (9 atoms, 2,178 k-points): 23 s on 16 vCPUs (AMD EPYC).", "r²SCAN single point with electric field gradients (9 atoms, 1,134 k-points): 50 s on 4 vCPUs (Intel Xeon).", "r²SCAN single point (9 atoms, 539 k-points): 32 s on 4 vCPUs (Intel Xeon).", "Together these used 12 vCPU-minutes."]}}